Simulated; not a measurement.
{"formula": "Tl2Hg3Se4", "space_group": "C2/c", "property": "relaxed structure and ground state", "method": {"name": "HSEsol", "program": "dft", "in_general": "The crystal is relaxed with density functional theory in a plane-wave PAW code, using HSEsol, a hybrid of PBEsol with a quarter of exact exchange at short range, with spin. DFT starts from a learned potential's guess (PET-MAD or PET-OMat) where that lies near the starting structure, and from the starting structure too where the guess goes far. A few collinear magnetic orders are tried wherever a moment survives, and the relaxation keeps the starting symmetry unless such an order lowers it. All this is at 0 K, for perfectly ordered crystals, without zero-point energy, spin–orbit coupling, a Hubbard U or long-range dispersion forces. Here r²SCAN relaxes each crystal first and searches its magnetic orders. HSEsol then relaxes it again on a coarser k-mesh, and its energy is corrected to the usual mesh by the change that r²SCAN shows between the two. In HSE06, where we tested it, that leaves an error of about 2 meV per atom in an insulator, and up to 20 in a metal. Where both functionals give a crystal no moments and a gap of over 0.15 eV, and r²SCAN shows that the coarser mesh displaces its structure, that is corrected in the same way.", "caveats": ["Spin–orbit coupling, which is left out, may narrow this gap. In our tests on 202 insulators with thallium, pooled over methods from PBE and r²SCAN to hybrids and G₀W₀, it took 0.15 eV off the gap in the median, and up to 1.0.", "HSEsol keeps HSE06's screening length, which HSE06's authors chose partly by its agreement with 13 solids' measured band gaps, and this crystal may have been among them."]}, "values": {"volume_Å3_per_atom": 27.64, "density_g_per_cm3": 8.85, "formation_energy_eV_per_atom": -0.332, "band_gap_eV": 1.71, "least_direct_gap_eV": 1.9, "magnetic_order": "none"}, "structure": {"cell": {"a": 11.991, "b": 6.898, "c": 13.327, "beta": 115.49}, "sites": [["Tl", "8f", 0.1742, 0.0861, 0.0516], ["Hg", "4e", 0, 0.1302, 0.25], ["Hg", "8f", 0.0581, 0.3816, 0.6492], ["Se", "8f", 0.0941, 0.3544, 0.4298], ["Se", "8f", 0.1813, 0.1036, 0.7579]], "relaxed_in": "HSEsol", "starting_structure": "a measured one from the Crystallography Open Database", "before_relaxation": {"space_group": "C2/c", "cell": {"a": 11.977, "b": 6.926, "c": 13.203, "beta": 116.36}, "sites": [["Tl", "8f", 0.1648, 0.0865, 0.0456], ["Hg", "4e", 0, 0.1338, 0.25], ["Hg", "8f", 0.0625, 0.3835, 0.6529], ["Se", "8f", 0.0972, 0.3621, 0.4309], ["Se", "8f", 0.1828, 0.1018, 0.7631]]}}, "measured": ["Measured at an unlisted temperature: a = 11.977 Å, b = 6.926 Å, c = 13.203 Å and β = 116.36° (Johnsen et al., Chemistry of Materials, 2011; COD 4000818). The relaxed volume is 1.4% larger. In the measured cell, the relaxed fractional coordinates put every atom within 0.11 Å of its measured place."], "notes_on_the_results": {"notes": ["Relaxed Tl₂Hg₃Se₄: space group C2/c, 18 atoms in the primitive cell, 27.64 Å³ per atom, 8.85 g/cm³", "Neighbours: Tl has 4 Se at 3.01 to 3.38 Å, 1 Tl at 3.53 Å and 1 Hg at 3.56 Å [TlSe₄, all to one side, with angles of 69 to 158°; 1 more Se at 3.81 Å]. Hg1 has 4 Se (2 at 2.66 and 2 at 2.67 Å) [HgSe₄ tetrahedron, angles 106 to 114°]. Hg2 has 4 Se (2 at 2.47, 1 at 3.14 and 1 at 3.21 Å, the nearest two 165° apart), 1 Hg at 3.52 Å and 1 Tl at 3.56 Å [HgSe₄, with angles of 83 to 165°]. Se1 has 3 Hg (1 at 2.47, 1 at 2.66 and 1 at 3.14 Å, the nearest two 95° apart) and 2 Tl at 3.12 and 3.38 Å. Se2 has 3 Hg (1 at 2.47, 1 at 2.67 and 1 at 3.21 Å, the nearest two 100° apart) and 2 Tl at 3.01 and 3.20 Å.", "Formation energy: −0.332 eV per atom, from hcp Tl (space group P6_3/mmc), solid Hg (space group R-3m) and trigonal Se (space group P3_121).", "Magnetism: no moments.", "r²SCAN had relaxed the crystal to 29.29 Å³ per atom.", "Band gap (HSEsol): 1.71 eV, indirect, from a point near k = (0.68, 0.41, −0.22) to Γ. The least direct gap is 1.90 eV, at Γ. Spin–orbit coupling, which is left out, may narrow this gap. In our tests on 202 insulators with thallium, pooled over methods from PBE and r²SCAN to hybrids and G₀W₀, it took 0.15 eV off the gap in the median, and up to 1.0. On this structure r²SCAN's gap is 1.39 eV, and its least direct gap is 1.51 eV. Here k is in the reciprocal axes of the conventional cell."]}, "run_times": {"this_calculation": ["r²SCAN single point, 2 runs (18 atoms): 11 s (15 k-points) and 29 s (25 k-points, spin-polarised) on 4 vCPUs (AMD EPYC).", "r²SCAN single point (18 atoms, 100 k-points): 10 s on 16 vCPUs (AMD EPYC).", "r²SCAN relaxation, 2 runs (18 atoms): 12 s (81 k-points, 2 steps) and 27 s (25 k-points, 8 steps) on 16 vCPUs.", "HSEsol relaxation (18 atoms, 15 k-points, 7 steps): 19 min on 16 vCPUs (AMD EPYC).", "r²SCAN single point with band energies, 3 runs (18 atoms, 24 k-points): from 8 s (bands at 30 k-points) to 12 s (bands at 55 k-points) on 16 vCPUs (AMD EPYC), summing to 29 s.", "r²SCAN single point with band energies (18 atoms, 24 k-points, bands at 15 k-points): 20 s on 4 vCPUs (AMD EPYC).", "HSEsol single point with band energies (18 atoms, 32 k-points, bands at 4 k-points): 2.4 min on 32 vCPUs (AMD EPYC).", "Together these used 6.7 vCPU-hours."]}}